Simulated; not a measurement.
{"formula": "MgFeBr4", "space_group": "C2/m", "property": "relaxed structure and formation energy", "method": {"name": "r²SCAN+U+rVV10 (U = 2.5 eV on Fe)", "program": "dft", "known_error": "On oxides and halides with a U in our tests, it missed measured formation enthalpies by 0.03 eV per atom and volumes by 2% on average. Its competing phases and elements may have used any of our builds. Put on one zero, their energies agreed within 0.13 meV per atom in nine of ten, but about one magnetic run in fifty ended in another state."}, "notes": ["A learned potential took the relaxation's first steps, and DFT finished it. No distortion of lower symmetry was looked for, except any that an order of spins or orbitals brings, so the crystal may be unstable against one.", "The hull is built from a list of measured and predicted phases of these elements, in the same method. Most of those were relaxed by a learned potential and then loosely by DFT, which in a few left the potential's cell as it was.", "The energies of the metals with a U, and of O₂, F₂ and Cl₂, each have a shift that is fitted to measured formation enthalpies.", "A label such as Br1 counts that element's sites, in the structure's order.", "Through its 6 Br, Mg shares edges with 6 Mg. Through its 6 Br, Fe shares edges with 6 Fe.", "The formation energy is relative to hcp Mg, Fe's fitted energy and solid Br₂.", "Our list of phases has no other structure of this formula, so none was compared.", "In our tests on five chlorides and bromides, the gap in r²SCAN with a U was up to 1.5 eV too narrow.", "r²SCAN+U+rVV10 can choose the wrong magnetic order, or give one to a crystal that really has none.", "With a U, an order of the d orbitals can distort a crystal far more than it really does."], "caution": "Some of these results are doubtful; see the notes after them.", "values": {"formation_energy_eV_per_atom": -1.273, "energy_above_hull_meV_per_atom": 1, "band_gap_eV": 2.62, "gap_is_direct": false, "least_direct_gap_eV": 2.74, "density_g_per_cm3": 4.25, "volume_Å3_per_atom": 26.03, "magnetic_order": "ferromagnetic", "kind_of_order_is_decided_in_this_method": false, "net_moment_μB_per_formula_unit": 4.0, "dimensions_of_bonding": 2, "is_polar": false, "nearest_neighbours_Å": {"Fe–Br": 2.64, "Mg–Br": 2.66}, "neighbours": {"Mg": "6 Br (4 at 2.66 and 2 at 2.67 Å) [MgBr₆ octahedron]", "Fe": "6 Br (4 at 2.64 and 2 at 2.66 Å) [FeBr₆ octahedron]", "Br1": "3 Fe (2 at 2.64 and 1 at 2.66 Å)", "Br2": "3 Mg (2 at 2.66 and 1 at 2.67 Å)"}, "shortest_distances_of_other_pairs_Å": {"Mg–Mg": 3.78, "Fe–Fe": 3.78}, "lowest_mixture_of_other_formulas": [{"formula": "FeBr2", "space_group": "P-3m1", "share_of_atoms": 0.5, "formation_energy_eV_per_atom": -0.838, "structure_is_from": "the Materials Project"}, {"formula": "MgBr2", "space_group": "P-3m1", "share_of_atoms": 0.5, "formation_energy_eV_per_atom": -1.71, "structure_is_from": "the Materials Project"}], "energy_above_that_mixture_meV_per_atom": 1}, "structure": {"cell": {"a": 6.613, "b": 3.777, "c": 12.706, "beta": 100.27}, "sites": [["Mg", "2a", 0, 0, 0], ["Fe", "2d", 0, 0.5, 0.5], ["Br", "4i", 0.2059, 0, 0.6186], ["Br", "4i", 0.3744, 0, 0.1208]], "relaxed_in": "r²SCAN+U+rVV10 (U = 2.5 eV on Fe)", "before_relaxation": {"source": "a calculated one, made by putting other elements into a structure from the Materials Project or the Crystallography Open Database and relaxing it with the learned potential PET-OMat", "space_group": "R-3m", "cell": {"a": 3.818, "c": 41.94}, "sites": [["Mg", "3a", 0, 0, 0], ["Fe", "3b", 0, 0, 0.5], ["Br", "6c", 0, 0, 0.2015], ["Br", "6c", 0, 0, 0.3698]]}}, "notes_on_the_results": {"notes": ["The lowest orders that were compared lie within 1 meV per magnetic atom of each other, so in this method the crystal would order only below about 10 K, if at all, unless other pairs of spins couple more strongly.", "The crystal's structure is within 0.1 Å of space group R-3m.", "The crystal's relaxation began in space group R-3m with 6 atoms in the primitive cell, and didn't keep that symmetry.", "The strongest bonds, judged by their lengths, form layers, and the shortest contact between those is Br–Br at 3.92 Å.", "The magnetic order is undecided, since the lowest states are too close to rank with confidence.", "Occupations of the d shells' natural orbitals, out of 1 for each spin, with U = 2.5 eV on Fe: Fe, majority 1.00 × 5 and minority 0.99, 0.14, 0.11, 0.02 × 2.", "The electrons with a U may settle in several states, and this is the lowest that a search found in this cell. The orbitals with a U have less symmetry than the starting structure, and the atoms were free to follow.", "The band gap is indirect, from a point near k = (0, 0.4, 0.5) to the zone-boundary point k = (1, 0, −0.5). Both edges of the gap belong to the minority spin. The least direct gap within one spin lies at the zone-boundary point k = (1, 0, −0.5). Here k is in the reciprocal axes of the conventional cell."]}, "run_times": {"relaxation_and_ground_state": ["r²SCAN+U+rVV10 single point (6 atoms, 64 k-points, spin-polarised): 12 s on 4 vCPUs (AMD EPYC).", "r²SCAN+U+rVV10 search for the lowest filling of the orbitals, 3 runs (6 atoms, 16 k-points, spin-polarised, light settings): 7 to 83 s each on 4 vCPUs, summing to 2.5 min.", "r²SCAN+U+rVV10 single point, 23 runs: from 4 s (6 atoms, 36 k-points, light settings) to 15 s (12 atoms, 24 k-points, spin-polarised, light settings) on 4 vCPUs, summing to 3.2 min.", "r²SCAN+U+rVV10 single point, 4 runs (spin-polarised, light settings): from 8 s (12 atoms, 64 k-points) to 20 s (24 atoms, 36 k-points) on 16 vCPUs, summing to 47 s.", "r²SCAN+U+rVV10 relaxation (6 atoms, 64 k-points, spin-polarised, 8 steps): 22 s on 4 vCPUs (Intel Xeon).", "r²SCAN+U+rVV10 relaxation, 5 runs (spin-polarised): from 8 s (6 atoms, 72 k-points, 3 steps) to 13 s (6 atoms, 240 k-points, 3 steps) on 16 vCPUs (AMD EPYC), summing to 51 s.", "r²SCAN+U+rVV10 single point with band energies, 2 runs (6 atoms, 240 k-points, spin-polarised): 6 s (bands at 137 k-points) and 9 s (bands at 25 k-points) on 16 vCPUs (AMD EPYC).", "Together these used 55 vCPU-minutes."]}}